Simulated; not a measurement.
{"formula": "RbAuI3", "space_group": "C2/m", "property": "lattice thermal conductivity", "of": {"temperature_K": 300}, "method": {"name": "the phonons' Boltzmann equation with three-phonon, four-phonon and isotope scattering, and wave-like tunnelling between branches, on forces from r²SCAN+rVV10", "program": "The DFT code, phono3py 4.13 and FourPhonon 1.3, with our own scripts for the force constants", "known_error": "In our tests near 300 K, some in PBEsol, crystals that were too anharmonic for this method or had imaginary modes came out at 0.3 to 4 times the measured value."}, "notes": ["An element's sites are numbered in the order in which the structure lists them.", "Wavevectors q are in the reciprocal axes of the conventional cell.", "The values leave out spin–orbit coupling."], "caution": "Some of these results are doubtful; see the notes after them.", "values": {"conductivity_W_per_m_K": null}, "structure": {"cell": {"a": 13.411, "b": 7.923, "c": 8.559, "beta": 119.11}, "sites": [["Rb", "4i", 0.2265, 0, 0.7223], ["Au", "2a", 0, 0, 0], ["Au", "2d", 0, 0.5, 0.5], ["I", "4i", 0.2221, 0, 0.1485], ["I", "8j", 0.0355, 0.2625, 0.3094]], "relaxed_in": "r²SCAN+rVV10", "starting_structure": "a measured one from the Crystallography Open Database"}, "ground_state": {"method": "r²SCAN+rVV10", "program": "dft", "energy_above_hull_meV_per_atom": 0, "magnetic_order": "none"}, "notes_on_the_results": {"notes": ["The conductivity isn't settled, since at 300 K the calculated widths of its phonons are on average 12.7% of their frequencies, and we trust this perturbation theory only up to 8%. Without four-phonon scattering, whose calculated rates are unsure once they are so high, the mean width would be 7.7%. The fitted force constants give no imaginary phonon.", "The solution itself came to 0.20 W/(m K), as a mean over directions. That and the figures below may be far off, and count as no values. In our tests, crystals that were too anharmonic mostly came out at 0.4 to 0.9 times their measured conductivities, but CuI at 4 times. The force constants were fitted to the forces in 142 randomly displaced supercells, with Born charges found by perturbation theory with r²SCAN.", "By direction, the solution came to 0.22 W/(m K) along a, 0.18 along b and 0.21 along c, and its principal values are 0.18, 0.19 and 0.22. The lowest lies along b.", "The heat capacity is 1.03 MJ/(m³ K). In displacements as large as classical thermal motion's, the cubic forces are 27% of the harmonic ones. The strongest bonds set that figure, which says little of a loosely held atom. Over all the modes, most of which carry little heat, the phonons' widths are on average 12.7% of their frequencies, and would be 7.7% without four-phonon scattering. Four-phonon collisions make 26% of the scattering of those that carry the heat.", "Half of the heat is carried by phonons below 14 cm⁻¹, and nine tenths below 49, in a spectrum that reaches 194 and whose widest gap runs from 153 to 175. Half is carried by free paths of over 5.1 nm, in modes that hold 0.71% of the heat capacity. Half is carried by phonons that are faster than 1.1 km/s, and half by those that live longer than 4.1 ps. These medians follow whichever modes still carry the heat, so more scattering can raise them.", "By frequency, in steps of 20 cm⁻¹ from zero, the shares of the heat are 68, 18, 6, 1, 1 and 2%, with 4% above 120. By branch, counted from the lowest at each wavevector, the first 6 carry 20, 30, 26, 4, 1 and 1%, and the other 24 together 16%.", "These are the 8 modes with the largest shares of the heat on this mesh of 990 wavevectors, each with its number of equivalent wavevectors, its frequency, speed and lifetime, and their joint share: branch 2 at q = (0, 1/11, 1/9), ×4, 7 cm⁻¹, 1.7 km/s, 18 ps, 3.0%; branch 2 at q = (0, 0, 1/9), ×2, 7 cm⁻¹, 1.4 km/s, 40 ps, 2.8%; branch 3 at q = (1/5, 0, 0), ×2, 13 cm⁻¹, 2.2 km/s, 14 ps, 2.5%; branch 3 at q = (1/5, 0, −1/9), ×2, 11 cm⁻¹, 2.0 km/s, 16 ps, 2.2%; branch 3 at q = (0, 1/11, 0), ×2, 9 cm⁻¹, 2.3 km/s, 17 ps, 2.2%; branch 3 at q = (0, 1/11, 1/9), ×4, 13 cm⁻¹, 2.2 km/s, 8.3 ps, 2.2%; branch 3 at q = (0, 0, 1/9), ×2, 8 cm⁻¹, 1.7 km/s, 20 ps, 2.0%; branch 3 at q = (1/5, 1/11, 0), ×4, 14 cm⁻¹, 2.1 km/s, 7.4 ps, 1.9%. The modes nearest Γ also stand for the longer waves that the mesh misses, so their shares, and those of the lowest frequencies, depend on the mesh. The four-phonon rates are sampled at random, so the lifetime and share of a mode that is scattered mostly that way can be far off.", "It would be 24% higher without four-phonon scattering, the same with one isotope of each element, and the same by relaxation times. Tunnelling between modes gives 42% of it, or 0.08 W/(m K), which is left out of the shares of the heat above. Our own correction for the longest sound waves, which phono3py's mesh samples poorly, gives 8% of the conductivity. In grains of 100 nm, whose walls scatter every phonon, it is 0.19 W/(m K), or 95% as much. That includes 0.08 W/(m K) of tunnelling, which was calculated again with the walls' scattering added to the modes' widths. Of the heat in those grains, tunnelling aside, half is carried below 16 cm⁻¹ and nine tenths below 54, and the lowest three branches carry 74%. With tunnelling, the conductivity within such a grain is 0.20 W/(m K) along a, 0.17 along b and 0.20 along c. Tunnelling isn't calculated again for the mean values without four-phonon scattering and with one isotope of each element, but is held at 0.08 W/(m K).", "By the fitted force constants, the lowest optical mode at Γ is 24 cm⁻¹, with 80% of its kinetic energy on I (59% on I2 and 20% on I1) and 20% on Rb; and the lowest mode of the waves that double the cell, at the zone-boundary point q = (1, 0, 0), is 15 cm⁻¹, moving the atoms mostly along c, with 56% of its kinetic energy on I (43% on I2 and 13% on I1), 31% on Au (17% on Au1 and 14% on Au2) and 13% on Rb. Under 40 cm⁻¹ the fit can be off by tens of cm⁻¹, and can hide a weak instability. A mode can be low because its atoms are heavy, so these shares needn't show which atom is held most loosely.", "At 300 K its phonons are strongly damped. Heat then also shifts their frequencies, which is left out, and can change the value by a third or more.", "A separate calculation of its harmonic spectrum, by frozen waves, found no imaginary mode at its own wavevectors.", "The remaining notes are on the crystal's structure and ground state.", "In our tests on compounds of Rh, Ir, Pd, Pt or Au with oxygen or a halogen, so narrow a gap in r²SCAN+rVV10 was typically 45 to 65% narrower than HSE06's, which may itself be too wide."]}, "run_times": {"this_property": ["Drawing of randomly displaced supercells: 2 s on 4 vCPUs (AMD EPYC).", "r²SCAN+rVV10 single point, 144 runs: from 13 s (30 atoms, 12 k-points) to 45 s (50 atoms, 12 k-points) on 16 vCPUs, summing to 64 min.", "r²SCAN+rVV10 single point, 2 runs (30 atoms, 4 k-points): 18 to 19 s each on 4 vCPUs (AMD EPYC).", "r²SCAN DFPT permittivity and Born charges with their ground state (10 atoms, 100 k-points, 288-point k-mesh for the density and further k-points of its own for the field's response): 4.2 min on 16 vCPUs (AMD EPYC).", "phono3py and FourPhonon, phonon Boltzmann transport with three-phonon scattering and randomly sampled four-phonon processes, after a fit of force constants to given forces (10 atoms, 990 three-phonon q-points): 3.9 min on 16 vCPUs (Intel Xeon).", "Together these used 19 vCPU-hours."]}}